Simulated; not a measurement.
{"property": "adsorption energy", "adsorbate": "CH3F", "adsorbate_name": "fluoromethane", "adsorbate_formula": "CH3F", "surface": "bare C54-TiSi₂(001)", "series": ["Adsorption of the fluoromethanes on bare C54-TiSi₂(001), changing the number of F", "Adsorption of compounds of C on bare C54-TiSi₂(001), changing the ligands", "Adsorption of CH3F on bare silicides and aluminides, changing the compound"], "definition": "The energy of the slab with one adsorbate, less those of the relaxed clean slab and the free adsorbate, so that a negative one means binding. It has no zero-point, thermal or spin–orbit term.", "method": "Plane-wave PAW DFT, with a dipole correction and Gaussian smearing of 0.2 eV, extrapolated to none. r²SCAN+rVV10 relaxed the slabs at a cutoff of 570 eV with a shifted 2×2 mesh, and their energies are single points with a Γ-centred 3×3 mesh. rev-vdW-DF2, vdW-DF2, optB88-vdW and RPBE each relaxed the lowest structure and its references again, with no search of its own (so a looser form may be lower in it) and with the slab scaled to its own lattice, at 510 eV (570 for vdW-DF2 and optB88-vdW). The free adsorbate is in a box, at Γ with 0.01 eV of smearing. The DFT code's cutoffs are the middle of a smooth edge, and its single points have its search for lower electronic states. The slab's runs have no spin.", "slab": "The slab was cut from the bulk crystal, with 4 atomic layers. The lowest 2 are held at the bulk's places. Its cell has 32 Ti and 64 Si, and one adsorbate on one side, which is 0.64 per nm².", "search": "The learned potential PET-MAD with D3 and another learned potential proposed poses from 208 starts and 48 further moves. DFT took a few steps in 10 trials, and went on to relax 5. The search was for the whole molecule, and didn't look for its reactions, whose products may lie much lower. Starts were put in contact, so a barrier may lie between the gas and a structure here.", "known_errors": "This sort of face wasn't checked against measurements. On others r²SCAN+rVV10 mostly bound small adsorbates too strongly, with mean errors of 23% for atoms, radicals and CO on bare metals, 31% for other molecules there and 41% on bare conducting compounds. Against the RPA on its own structures, on Cu, Ru, Mo and TiN, r²SCAN+rVV10 bound molecules more strongly by 0.42 eV on average (44%, in 38 cases), and atoms and radicals by 0.45 eV (12%, in 17). rev-vdW-DF2 did so by 21% and 13%. In 70 random cases, two searches that were at least as thorough as this one differed by over 0.05 eV in five (by up to 1.2 eV, or about 50%), and in a sixth only one of them found a minimum with the molecule whole. So a lower structure is missed in a few per cent or more. In 25 cases, 1.3 to 2 times the area moved the energy by 0.02 eV on average (1%), and 0.19 at most. On ten metallic faces two more held layers moved CO's and O's energies by 0.06 eV on average (2%), and by 0.13 at most.", "notes": ["This four-layer slab takes a slight (2×1) distortion, which is calculated and not a measured one.", "The energies here count from a higher, metastable form."], "adsorption_energy_eV": {"r²SCAN+rVV10": -0.72, "rev-vdW-DF2": -0.62, "vdW-DF2": null, "optB88-vdW": -0.68, "RPBE": -0.22}, "why_null": {"vdW-DF2": "The slab doesn't keep its form in that functional, where atoms of the clean one moved by up to 1.1 Å."}, "agreement": "The 4 functionals agree on the sign. They span 0.50 eV, or 69% of r²SCAN+rVV10's value.", "in_r²SCAN+rVV10": {"geometry": {"about": "A bond here is a distance within 0.4 Å of the sum of two covalent radii, or 0.3 Å with H.", "binding": "Its F is bonded to 1 Ti of the surface.", "bonds_to_the_surface": {"adsorbate F (which had bonds to 1 C) to surface Ti": {"ang": [2.19], "bond_index_ICOBI": [0.19]}}, "height_of_its_lowest_F_over_the_outermost_Si_and_Ti_ang": 2.23, "its_most_changed_bonds_free_and_adsorbed_ang": {"C–F": [[1.386, 1.428]], "C–H": [[1.09, 1.086], [1.09, 1.087], [1.091, 1.088]]}, "largest_move_in_the_slab_but_for_H_ang": {"Ti": 0.09}, "shortest_distance_to_its_periodic_images_ang": 10.78}, "parts_of_the_energy_eV": {"straining_the_slab": 0.03, "straining_the_adsorbate": 0.03, "joining_the_two_in_those_shapes": -0.78}, "rVV10's_term_within_the_whole_eV": -0.16, "bader_charges_e": {"net_on_the_adsorbate's_atoms": -0.03, "at_its_closest_bonds_before_and_after": {"adsorbate F (which had bonds to 1 C)": [-0.67, -0.7], "surface Ti": [1.23, 1.32]}}, "dipole_of_the_free_adsorbate_debye": 1.76, "work_function_clean_and_covered_eV": [3.84, 3.34], "d_band_centre_of_the_clean_site_from_the_fermi_level_eV": {"Ti": 0.97}, "vibrations": {"about": "Harmonic and unscaled. The slab is fixed but for atoms bonded to the adsorbate (unless 6.5 or more times as heavy as their partner), so some modes are partly the slab's. The zero-point change is with all of it fixed. The adsorbed list has only modes with over 12% of their kinetic energy on the adsorbate. Modes against the surface are rough, and those under 100 cm⁻¹ aren't listed.", "free_per_cm": [3110, 3108, 3020, 1490, 1489, 1478, 1195, 1195, 1053], "adsorbed_per_cm": [3170, 3156, 3046, 1474, 1464, 1457, 1181, 1179, 926, 279, 192, 175, 144, 114], "change_of_zero_point_energy_on_adsorption_eV": 0.04}, "other_relaxed_structures": [{"binding": "Its H is near enough to the surface's Ti for a long or partial bond.", "closest_bonds": ["adsorbate H (which had bonds to 1 C) to surface Ti, 2.33 Å"], "energy_from_the_same_zero_eV": -0.31}], "structure": {"about": "In Å, from the slab's nearest atom, with z along the outward normal.", "cell_ang": [[12.547, 0.0, 0.0], [-1.763, 12.492, 0.0], [0.0, 0.0, 23.0]], "adsorbate": ["C 0.19 0.89 3.17", "H -0.37 1.81 2.97", "H 1.26 1.05 3.05", "H -0.07 0.45 4.12", "F -0.20 -0.06 2.18"], "nearest_atoms_of_the_slab": ["Ti 0.00 0.00 0.00", "Si -0.87 2.69 -0.01", "Si 1.91 1.93 -0.02", "Si 0.85 -2.46 -0.10", "Si -2.74 0.69 -0.10", "Si -1.68 -2.37 -0.10", "Si 2.76 -0.45 -0.02", "Ti 1.05 4.59 -0.09", "Si -0.43 1.30 -2.16", "Si 0.51 -1.31 -2.20"]}}, "as_the_other_functionals_relaxed_it": {"rev-vdW-DF2": {"lattice_longer_by_percent": 0.6, "bond_from_its_F_to_Ti_ang": 2.21}, "optB88-vdW": {"lattice_longer_by_percent": 1.0, "bond_from_its_F_to_Ti_ang": 2.22}, "RPBE": {"lattice_longer_by_percent": 1.3, "bond_from_its_F_to_Ti_ang": 2.37}}, "orbital_levels_from_the_vacuum_eV": {"about": "An empty level within 1.2 eV of the vacuum is left out.", "r²SCAN+rVV10": {"free_adsorbate": {"highest_filled": -8.42}}}, "runs_below": "They are those on the slab with its adsorbate, and any that ran out of memory. The references' had like inputs, and are left out with their warnings. The first steps were stopped after six on purpose, which the DFT code can call a failure.", "run_times": ["relaxations with a learned potential, and not DFT (101 atoms): 24 s on one shared H100.", "search for poses with the learned potential PET-MAD-S 1.6.0 and D3 (101 atoms): 1,300 s on 16 vCPUs (AMD EPYC).", "r²SCAN+rVV10 first steps from several poses in the DFT code, 3 runs (101 atoms): 314 to 1,071 s each on 8 vCPUs (AMD EPYC, Intel Xeon).", "r²SCAN+rVV10 relaxation, 4 runs (101 atoms): 76 to 103 s each on 8 vCPUs (AMD EPYC).", "r²SCAN+rVV10 forces at displaced structures, for vibrations, in the DFT code (101 atoms): 8,042 s on 8 vCPUs (Intel Xeon).", "run in the DFT code that needed more memory, 2 runs: 457 to 520 s each on 8 vCPUs (AMD EPYC, Intel Xeon).", "r²SCAN+rVV10 single point (101 atoms): 357 s on 16 vCPUs (AMD EPYC).", "r²SCAN+rVV10 single point, 4 runs (101 atoms): 342 to 851 s each on 8 vCPUs (AMD EPYC, Intel Xeon).", "rev-vdW-DF2 relaxation (101 atoms): 328 s on 8 vCPUs (AMD EPYC).", "rev-vdW-DF2 single point (101 atoms): 100 s on 8 vCPUs (AMD EPYC).", "vdW-DF2 relaxation (101 atoms): 1,149 s on 8 vCPUs (Intel Xeon).", "vdW-DF2 single point (101 atoms): 142 s on 8 vCPUs (AMD EPYC).", "optB88-vdW relaxation (101 atoms): 399 s on 8 vCPUs (AMD EPYC).", "optB88-vdW single point (101 atoms): 411 s on 8 vCPUs (Intel Xeon).", "RPBE relaxation (101 atoms): 1,873 s on 8 vCPUs (Intel Xeon).", "RPBE single point (101 atoms): 123 s on 8 vCPUs (Intel Xeon)."]}